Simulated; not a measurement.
{"formula": "LaIrGa6", "space_group": "P4/mmm", "property": "Bader charges", "method": {"name": "r²SCAN, with Bader's analysis of the density", "program": "our DFT code", "known_error": "In our tests on over 100 crystals, our DFT code's and VASP's mean charges of an element differed by 0.01 e in the median, and by about 0.3 e at most, in perchlorates, where our DFT code's match a calculation with all the electrons."}, "notes": ["Sites are numbered by element in the order of the structure's list, and are given only where an element's atoms differ by 0.05 e or more.", "A Bader charge is not an oxidation state: in a salt it's usually smaller, and in an alloy it also counts how the atoms share the space.", "Our own script averages the atoms' charges, and gives any maximum of the density on a bond between two like atoms of a non-metal or metalloid to those atoms.", "Electrons between the atoms, as in an electride, count as an atom's unless the density has a maximum there.", "The values leave out spin–orbit coupling."], "structure": {"cell": {"a": 4.321, "c": 8.086}, "sites": [["La", "1a", 0, 0, 0], ["Ir", "1b", 0, 0, 0.5], ["Ga", "2h", 0.5, 0.5, 0.1499], ["Ga", "4i", 0, 0.5, 0.333]], "relaxed_in": "r²SCAN", "starting_structure": "a calculated one from the Open Quantum Materials Database"}, "values": {"mean_charges_e": {"La": 1.46, "Ir": -1.42, "Ga": -0.01}, "charges_of_unlike_sites_e": {"Ga1": -0.57, "Ga2": 0.28}, "mean_basin_volumes_Å3": {"La": 23.0, "Ir": 23.2, "Ga": 17.5}}, "ground_state": {"method": "r²SCAN", "program": "our DFT code", "energy_above_hull_meV_per_atom": 3, "magnetic_order": "none"}, "run_times": {"this_property": ["Our DFT code, r²SCAN single point with Bader charges (8 atoms, 576 k-points): 23 s on 4 vCPUs (AMD EPYC)."]}}